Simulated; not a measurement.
{"formula": "Rb2Bi2Ga2O7", "space_group": "P-3m1", "property": "electric field gradients and quadrupole couplings", "method": {"name": "r²SCAN", "program": "dft", "known_error": "In our tests on 74 crystals, 83 quadrupole couplings of various elements lay typically 10% from the measured ones, and within 25% four times in five, though small ones can be far off."}, "notes": ["The gradients are for atoms at rest. Vzz is the tensor's principal value of largest size. A coupling is the size of eQVzz/h, for the isotope's tabulated quadrupole moment Q (Stone, IAEA, INDC(NDS)-0833, 2021, and for Bi arXiv:2503.19488). A site's number counts its element's sites in the structure's order. The gradients are calculated with harder PAW data than usual, which can change the gradients at elements other than Bi by about a tenth.", "Spin–orbit coupling is left out, which can move the gradients at and beside Bi. In our tests it moved some heavy elements' by next to nothing, and Bi's in Bi₂Se₃ by over half."], "structure": {"cell": {"a": 5.867, "c": 8.541}, "sites": [["Rb", "2d", "1/3", "2/3", 0.4126], ["Bi", "2d", "1/3", "2/3", 0.851], ["Ga", "2c", 0, 0, 0.212], ["O", "1a", 0, 0, 0], ["O", "6i", 0.1692, 0.8308, 0.7102]], "relaxed_in": "r²SCAN", "starting_structure": "a calculated one, made by putting other elements into a structure from the Materials Project or the Crystallography Open Database and relaxing it with the learned potential PET-OMat"}, "values": {"sites": {"Rb": {"Vzz_1e21_V_per_m2": 2.17, "asymmetry": 0.0, "isotope": "87Rb", "quadrupole_coupling_size_MHz": 7.0, "highest_NQR_line_MHz": 3.5}, "Bi": {"Vzz_1e21_V_per_m2": -53.6, "asymmetry": 0.0, "Vzz_axis": "along c", "isotope": "209Bi", "quadrupole_coupling_size_MHz": 547, "highest_NQR_line_MHz": 91.2}, "Ga": {"Vzz_1e21_V_per_m2": 0.59, "asymmetry": 0.0, "isotope": "69Ga", "quadrupole_coupling_size_MHz": 2.43, "highest_NQR_line_MHz": 1.21}, "O1": {"Vzz_1e21_V_per_m2": 9.37, "asymmetry": 0.0, "isotope": "17O", "quadrupole_coupling_size_MHz": 5.8, "highest_NQR_line_MHz": 1.74}, "O2": {"Vzz_1e21_V_per_m2": 8.1, "asymmetry": 0.62, "isotope": "17O", "quadrupole_coupling_size_MHz": 5.01, "highest_NQR_line_MHz": 1.41}}}, "ground_state": {"method": "r²SCAN", "program": "dft", "energy_above_hull_meV_per_atom": 1, "magnetic_order": "none"}, "notes_on_the_results": {"notes": ["By Löwdin's projections, Bi's p orbital along the axis of Vzz holds 0.80 electrons, and the two across it 0.55 each on average. These counts move charge from anions to cations, so they compare only between sites with like neighbours, and to about 0.03 electron. In our tests such counts followed large changes of a gradient, but not always those of about 10%.", "The remaining notes are on the crystal's structure and ground state.", "Without spin–orbit coupling, a wide gap in r²SCAN of an oxide of Bi is typically within about 10% of the measured edge of absorption."]}, "run_times": {"this_property": ["r²SCAN single point with electric field gradients (13 atoms, 240 k-points, 800 eV cutoff): 42 s on 4 vCPUs (Intel Xeon).", "r²SCAN single point (13 atoms, 240 k-points): 22 s on 4 vCPUs (Intel Xeon).", "Together these used 4.3 vCPU-minutes."]}}